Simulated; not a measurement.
{"formula": "Re2P", "space_group": "Pnma", "property": "the elastic constants, and the bulk, shear and Young's moduli", "method": {"name": "small strains, starting from the crystal as relaxed in MS2", "program": "VASP 6.6.1", "run_in": "MS2", "as_run": ["VASP strained the relaxed crystal, in MS2."], "in_general": "The cell is strained slightly along each independent direction, its atoms are relaxed, and the elastic constants are read from the stresses, in the ground state's own method and magnetic order. The moduli are Hill's means for a dense polycrystal at 0 K. They say how a perfect crystal gives at first, and nothing of when it yields or breaks. Our DFT code, VASP or ABINIT gives the forces and stresses, and our own scripts fit the constants to them. Outside our DFT code they also relax the atoms, and they correct VASP's stress for its cutoff."}, "notes": ["VASP strained the relaxed crystal, in MS2."], "structure": {"cell": {"a": 5.515, "b": 2.925, "c": 10.005}, "sites": [["Re", "4c", 0.1463, 0.25, 0.2134], ["Re", "4c", 0.1734, 0.25, 0.9351], ["P", "4c", 0.0972, 0.25, 0.6015]], "relaxed_in": "MS2", "starting_structure": "a measured one from the Crystallography Open Database"}, "values": {"bulk_modulus_in_GPa": 327, "shear_modulus_in_GPa": 204, "Young's_modulus_in_GPa": 506}, "notes_on_the_results": {"notes": ["Elastic constants in GPa (atoms relaxed under strains of about 2%, x along a and y in the plane of a and b): C₁₁ = 693, C₁₂ = 222, C₁₃ = 207, C₂₂ = 540, C₂₃ = 171, C₃₃ = 544, C₄₄ = 231, C₅₅ = 206, C₆₆ = 194.", "A polycrystal, by Hill's mean: bulk modulus 327 GPa, shear modulus 204 GPa, Young's modulus 506 GPa, Poisson's ratio 0.24."]}, "run_times": {"this_calculation": ["The learned potential PET-OMat, finite-difference Hessian to precondition DFT's relaxation, 6 runs (12 atoms): 8 to 9 s each on 4 vCPUs (Intel Xeon), summing to 52 s.", "VASP, MS2 relaxation in a fixed cell for the elastic constants, 6 runs (12 atoms, 1,320 k-points): from 20 min (4 steps) to 38 min (5 steps) on 32 vCPUs (AMD EPYC), summing to 2.9 h.", "Together these used 92 vCPU-hours."]}}